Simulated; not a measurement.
{"subject": "A step of wet etching: the Ge–Ge bond of Ge(OH)₂F–GeH₃, attacked in water by H₂O₂, as an oxidant, with 3 further water molecules", "context": "The cluster is a free molecule that stands for one site of germanium, with no lattice to hold it. The etchant is met in peroxide baths. Clusters and etchants are crossed systematically, so this needn't be a workable etch, and one step's rate isn't a film's etch rate.", "cluster_smiles": "[OH][Ge:1]([OH])([F])[GeH3:2]", "etchant_smiles": "[OH:3][OH:4]", "numbered_atoms": "1 is the centre, 2 leaves it, and 3 or an atom like it attacks, and parts from 4. Protons on N, O, S and halogens are free to move, so the names are of the starting forms.", "total_charge": 0, "method": {"search": "A learned potential (OrbMol-v2), with a correction for the solvent that we fitted to DFT, searched at random for the complexes, intermediates and saddles, with protons passing directly or by way of the other molecules. It kept only paths on which the named etchant breaks the named bond, though a water may bind the centre too, and which leave the cluster's other bonds whole. So an attack by another of the molecules, on another bond or on a capping group may be faster. Most of that search ran on a quicker network that we taught to copy the potential, which then refined the lowest. All structures are closed shells, so no path by way of radicals, or of the solid's own electrons and holes, was searched.", "structures_and_vibrations": "B3LYP-D4 in PySCF, in a C-PCM continuum of water with SMD's radii (but at least 2 Å for metals), then converged the lowest candidates, followed each saddle downhill to both its ends by relaxations in short steps, and gave the vibrations, by differences of its forces. Its basis is def2-SVP on H to F, and def2-TZVP on heavier atoms without the main groups' f functions, with diffuse functions on N, chalcogens and halogens. Every structure, vibration and energy here is from DFT or beyond. ", "energies": "Final energies are single points by PySCF, in the def2-TZVPD basis with density fitting, in SMD's continuum of water at 25 °C, with SMD18's radii for Br and I and at least 2 Å for each metal. Elements past Kr have def2's scalar-relativistic core potentials, and there is no other relativity, no spin–orbit coupling and no counterpoise correction. The second continuum is C-PCM, with 1.2 times the van der Waals radii (1.32 Å for H, and at least 2.4 Å for metals) and no surface tensions. The values in a vacuum are on the same structures. There most ions with two or more negative charges don't bind their last electrons, which only the basis holds in. CCSD(T) is a composite estimate of its basis limit in a vacuum, with ωB97M-V's solvation energy added: Hartree–Fock in quadruple zeta, MP2's correlation extrapolated from triple and quadruple zeta (both by PySCF), and Psi4's DLPNO-CCSD(T) less its local MP2 in triple zeta, with its normal cut-offs, but for a tight one on pairs and looser ones on triples. The bases are jun-cc-pV(n+d)Z for H, B to F and Al to Cl, cc-pwCVnZ for the d block, and aug-cc-pwCVnZ less its highest diffuse shell for the heavier p block, with core potentials from Cu on. The d block's outer cores and the heavier p block's d shells are correlated, and other cores are frozen. On 14 small reactions of ours, the local approximation was 0.014 eV (0.6% of their mean size) from canonical CCSD(T) on average, and at most 0.04 eV (3%), and bound every complex a little too weakly.", "charges_and_bond_orders": "Charges, Wiberg's bond orders (both in intrinsic atomic orbitals) and frontier levels are ωB97M-V's in SMD. Atoms are numbered by their lines in that point's own structure, and angles are in degrees.", "free_energies": "A free energy adds to each method's energy the zero-point and thermal terms of a rigid rotor and harmonic oscillator, with Grimme's free-rotor entropy for soft modes, at 1 mol/L. Each state is the lowest arrangement that was found for it, with no symmetry number or entropy of conformers, so values are for one bond. Changes of conformer and of hydrogen bonds, the moves of protons away from an intermediate's centre or within the reactants' and products' complexes, and a metal's uptake of water are all taken to be fast.", "barriers_and_rates": "The barrier is the largest rise in free energy along the path, from the separate reactants, their complex, or any intermediate that is reached before that rise's top. B3LYP-D4, with estimated thermal terms, judges which minima off the path are so reached. But where such a minimum seemed deep enough to raise the barrier, and its way in lay within about 30 kJ/mol of that top, ωB97M-V at 25 °C settles it for all methods. Every method's barrier is along the path that is lowest by ωB97M-V, which needn't be its own lowest. Rates are Eyring's, with no tunnelling or recrossing. The continuum is that of pure water at 25 °C at every temperature, which is a rough stand-in for a hot or concentrated bath, and its own entropy is counted in the energy. Bringing molecules together costs a gas's entropy here, so a barrier from the separate reactants probably grows too fast with temperature, by roughly 15 kJ/mol in 100 K, and these rates give no reliable activation energy."}, "known_errors": "These calculations missed their check against measurements, in every method. On 31 measured rates of molecules in water, ωB97M-V's barriers are 13 kJ/mol (17%) off on average, which is over a hundredfold in rate. It orders 49 of 53 clearly different pairs of molecules' rates rightly, but its differences are about as far off as the measured ones are large. Against 19 etch rates of Si, Ge and their compounds, each taken as one site's barrier, it's 27 kJ/mol (30%) off, and orders only 16 of 21 clear pairs rightly, so it doesn't predict selectivities. Its 22 activation energies are 30 kJ/mol (51%) too low on average. No molecule tested an oxidation, fluoride's attack on Si, or any bond of Si or Ge but Si–O, and nothing tested HfO₂, ZrO₂, a low-k film or any III–V compound but AlN. For bonds of Ge, ωB97M-V rightly makes SiGe slower than Si in TMAH, but with a barrier 40 kJ/mol (46%) too high. That of Ge in H₂O₂ is 57 (83%) too high, which wrongly makes it slower than Si there, though it really etches far faster. In our oxidations by peroxides, ωB97M-V is on average 14 kJ/mol (about 12% of the barrier) above CCSD(T) at 100 highest saddles whose O–O is over 1.7 Å, by up to 49, but on average level with it at 292 shorter ones. So a barrier with a long O–O is probably too high, and its choice between two mechanisms with unlike O–O lengths is unreliable. The products' complex is the lowest oxidised form that was found, which may lie further steps beyond the last saddle. In our own tests, three new searches in place of the one, with an earlier and less thorough way of following them up, moved 102 barriers by 4 kJ/mol (6%) on average, 13 of them by over 10, and by at most 26. Converging and vibrating the structures again in a triple-zeta basis on every atom moved 21 smaller cases' barriers by 1.2 kJ/mol (1.4%) on average, and by at most 4. The forces leave out the grid's response. Adding it, on a finer grid, moved 34 structures' free energies by 0.3 kJ/mol on average (0.4% of a typical barrier), and by at most 3.", "separate_reactants": {"about": "The zero of every level is the cluster alone at 1 mol/L, and the etchant together with its waters at 1 mol/L, each in the continuum.", "cluster": {"centre": "Ge2", "centre's_charge": 1.41, "centre's_neighbours": [{"atoms": "Ge2–Ge5", "group": "GeH₃, which leaves", "length_ang": 2.443, "bond_order": 0.9, "charge": 0.3}, {"atoms": "Ge2–O1", "group": "OH", "length_ang": 1.79, "bond_order": 0.78, "charge": -0.87, "hydrogen_bonds_accepted": 0, "angle_from_the_leaving_atom": 120}, {"atoms": "Ge2–O3", "group": "OH", "length_ang": 1.791, "bond_order": 0.78, "charge": -0.87, "hydrogen_bonds_accepted": 0, "angle_from_the_leaving_atom": 121}, {"atoms": "Ge2–F4", "group": "F", "length_ang": 1.803, "bond_order": 0.58, "charge": -0.61, "hydrogen_bonds_accepted": 0, "angle_from_the_leaving_atom": 109}], "highest_filled_eV": -10.371, "lowest_empty_eV": 0.717}, "etchant_with_its_waters": {"molecules": "H₂O₂ + 3 H₂O", "highest_filled_eV": -10.452}}, "mechanism": "oxidation in several steps", "lowest_path_found": [{"point": "the reactants' complex", "molecules": "Ge₂H₅O₂F + H₂O₂ + 3 H₂O", "free_energy_at_25_C_kJ_per_mol": {"ωB97M-V": 23.7, "PBE0-D3(BJ)": 19.9, "r²SCAN-D4": 16.8, "LC-ωPBE-D3(BJ)": 26.5, "ωB97M-V in C-PCM": 21.1}, "energy_without_thermal_terms_by_ωB97M-V_kJ_per_mol": -41.0, "centre": "Ge2", "centre's_charge": 1.38, "centre's_neighbours": [{"atoms": "Ge2–Ge5", "group": "GeH₃, which leaves", "length_ang": 2.439, "bond_order": 0.91, "charge": 0.32}, {"atoms": "Ge2–O1", "group": "OH", "length_ang": 1.803, "bond_order": 0.75, "charge": -0.85, "hydrogen_bonds_accepted": 1, "angle_from_the_leaving_atom": 120}, {"atoms": "Ge2–O3", "group": "OH", "length_ang": 1.799, "bond_order": 0.77, "charge": -0.86, "hydrogen_bonds_accepted": 1, "angle_from_the_leaving_atom": 114}, {"atoms": "Ge2–F4", "group": "F", "length_ang": 1.79, "bond_order": 0.61, "charge": -0.59, "hydrogen_bonds_accepted": 0, "angle_from_the_leaving_atom": 113}]}, {"point": "saddle 1", "what": "Between the two ends of its descents, Ge2–O6 forms and H16 moves from O6 to O9.", "unstable_mode_per_cm": "370i", "that_mode_mostly_changes": ["O6–H16", "O9–H16"], "free_energy_at_25_C_kJ_per_mol": {"ωB97M-V": 48.6, "PBE0-D3(BJ)": 44.9, "r²SCAN-D4": 29.6, "LC-ωPBE-D3(BJ)": 50.0, "ωB97M-V in C-PCM": 43.0}, "energy_without_thermal_terms_by_ωB97M-V_kJ_per_mol": -9.5, "note": "By ωB97M-V, with the thermal terms, it lies under a neighbouring minimum, and so is no barrier from that side.", "centre": "Ge2", "centre's_charge": 1.36, "centre's_neighbours": [{"atoms": "Ge2–Ge5", "group": "GeH₃, which leaves", "length_ang": 2.44, "bond_order": 0.9, "charge": 0.27}, {"atoms": "Ge2–O1", "group": "OH", "length_ang": 1.826, "bond_order": 0.69, "charge": -0.84, "hydrogen_bonds_accepted": 1, "angle_from_the_leaving_atom": 124}, {"atoms": "Ge2–O3", "group": "OH", "length_ang": 1.826, "bond_order": 0.7, "charge": -0.84, "hydrogen_bonds_accepted": 1, "angle_from_the_leaving_atom": 122}, {"atoms": "Ge2–F4", "group": "F", "length_ang": 1.87, "bond_order": 0.48, "charge": -0.66, "hydrogen_bonds_accepted": 0, "angle_from_the_leaving_atom": 98}, {"atoms": "Ge2–O6", "group": "O(O)", "length_ang": 2.099, "bond_order": 0.36, "charge": -0.45, "hydrogen_bonds_accepted": 1, "angle_from_the_leaving_atom": 92}], "other_changing_bonds": [{"atoms": "O6–H16", "length_ang": 1.266, "bond_order": 0.37}, {"atoms": "O9–H16", "length_ang": 1.162, "bond_order": 0.47}]}, {"point": "intermediate 1", "what": "an adduct", "molecules": "Ge₂H₆O₄F⁻ + H₃O⁺ + 2 H₂O", "free_energy_at_25_C_kJ_per_mol": {"ωB97M-V": 49.8, "PBE0-D3(BJ)": 45.5, "r²SCAN-D4": 31.2, "LC-ωPBE-D3(BJ)": 51.1, "ωB97M-V in C-PCM": 39.0}, "energy_without_thermal_terms_by_ωB97M-V_kJ_per_mol": -13.2, "centre": "Ge2", "centre's_charge": 1.37, "centre's_neighbours": [{"atoms": "Ge2–Ge5", "group": "GeH₃, which leaves", "length_ang": 2.439, "bond_order": 0.9, "charge": 0.25}, {"atoms": "Ge2–O1", "group": "OH", "length_ang": 1.83, "bond_order": 0.69, "charge": -0.84, "hydrogen_bonds_accepted": 1, "angle_from_the_leaving_atom": 122}, {"atoms": "Ge2–O3", "group": "OH", "length_ang": 1.83, "bond_order": 0.69, "charge": -0.84, "hydrogen_bonds_accepted": 1, "angle_from_the_leaving_atom": 124}, {"atoms": "Ge2–F4", "group": "F", "length_ang": 1.911, "bond_order": 0.44, "charge": -0.67, "hydrogen_bonds_accepted": 0, "angle_from_the_leaving_atom": 93}, {"atoms": "Ge2–O6", "group": "O(O)", "length_ang": 2.009, "bond_order": 0.43, "charge": -0.48, "hydrogen_bonds_accepted": 1, "angle_from_the_leaving_atom": 95}]}, {"point": "saddle 2", "what": "Between the two ends of its descents, Ge5–O6 forms, Ge2–Ge5 breaks, O6–O7 breaks and H21 moves from O10 to O7.", "unstable_mode_per_cm": "498i", "that_mode_mostly_changes": ["O6–O7", "Ge5–O6"], "free_energy_at_25_C_kJ_per_mol": {"ωB97M-V": 115.6, "PBE0-D3(BJ)": 99.0, "r²SCAN-D4": 59.7, "LC-ωPBE-D3(BJ)": 139.3, "ωB97M-V in C-PCM": 105.1}, "energy_without_thermal_terms_by_ωB97M-V_kJ_per_mol": 51.2, "centre": "Ge2", "centre's_charge": 1.46, "centre's_neighbours": [{"atoms": "Ge2–Ge5", "group": "GeH₃(O), which leaves", "length_ang": 2.558, "bond_order": 0.66, "charge": 0.34}, {"atoms": "Ge2–O1", "group": "OH", "length_ang": 1.812, "bond_order": 0.71, "charge": -0.85, "hydrogen_bonds_accepted": 1, "angle_from_the_leaving_atom": 122}, {"atoms": "Ge2–O3", "group": "OH", "length_ang": 1.827, "bond_order": 0.68, "charge": -0.82, "hydrogen_bonds_accepted": 2, "angle_from_the_leaving_atom": 126}, {"atoms": "Ge2–F4", "group": "F", "length_ang": 1.849, "bond_order": 0.5, "charge": -0.63, "hydrogen_bonds_accepted": 0, "angle_from_the_leaving_atom": 96}, {"atoms": "Ge2–O6", "group": "O(Ge)(O)", "length_ang": 1.898, "bond_order": 0.6, "charge": -0.53, "hydrogen_bonds_accepted": 0, "angle_from_the_leaving_atom": 66}], "other_changing_bonds": [{"atoms": "Ge5–O6", "length_ang": 2.494, "bond_order": 0.23}, {"atoms": "O6–O7", "length_ang": 1.691, "bond_order": 0.68}, {"atoms": "O7–H21", "length_ang": 1.038, "bond_order": 0.64}, {"atoms": "O10–H21", "length_ang": 1.523, "bond_order": 0.2}]}, {"point": "the products' complex", "molecules": "Ge₂H₅O₃F + 4 H₂O", "free_energy_at_25_C_kJ_per_mol": {"ωB97M-V": -338.6, "PBE0-D3(BJ)": -329.9, "r²SCAN-D4": -341.2, "LC-ωPBE-D3(BJ)": -337.8, "ωB97M-V in C-PCM": -344.3}, "energy_without_thermal_terms_by_ωB97M-V_kJ_per_mol": -402.1, "centre": "Ge2", "centre's_charge": 1.82, "centre's_neighbours": [{"atoms": "Ge2–Ge5", "group": "GeH₃(O), which leaves", "length_ang": 3.26, "bond_order": 0, "charge": 0.83}, {"atoms": "Ge2–O1", "group": "OH", "length_ang": 1.758, "bond_order": 0.82, "charge": -0.89, "hydrogen_bonds_accepted": 0}, {"atoms": "Ge2–O3", "group": "OH", "length_ang": 1.757, "bond_order": 0.82, "charge": -0.88, "hydrogen_bonds_accepted": 0}, {"atoms": "Ge2–F4", "group": "F", "length_ang": 1.761, "bond_order": 0.62, "charge": -0.57, "hydrogen_bonds_accepted": 0}, {"atoms": "Ge2–O6", "group": "O(Ge)", "length_ang": 1.76, "bond_order": 0.78, "charge": -0.93, "hydrogen_bonds_accepted": 1}]}], "barrier": {"at_25_C_kJ_per_mol": {"ωB97M-V": 115.6, "PBE0-D3(BJ)": 99.0, "r²SCAN-D4": 59.7, "LC-ωPBE-D3(BJ)": 139.3, "ωB97M-V in C-PCM": 105.1}, "range_over_the_methods_kJ_per_mol": 79.6, "that_range_as_percent_of_ωB97M-V's_barrier": 69, "by_ωB97M-V_it_runs": "from the separate reactants to saddle 2", "its_parts_by_ωB97M-V_kJ_per_mol": {"energy_in_a_vacuum": -47.4, "the_continuum": 98.6, "zero_point_energy": 5.8, "thermal_enthalpy": -4.0, "minus_T_times_entropy": 62.7}, "the_same_rise_by_the_structures'_B3LYP-D4_kJ_per_mol": 95.4}, "rates": [{"celsius": 25, "barrier_by_ωB97M-V_kJ_per_mol": 115.6, "log10_of_the_rate_per_second_with_1_mol_per_L_of_etchant": {"ωB97M-V": -7.5, "PBE0-D3(BJ)": -4.5, "r²SCAN-D4": 2.3, "LC-ωPBE-D3(BJ)": -11.6, "ωB97M-V in C-PCM": -5.6}, "log10_of_the_dilute_rate_constant_from_the_separate_reactants_by_ωB97M-V_L_per_mol_s": -7.5}, {"celsius": 80, "barrier_by_ωB97M-V_kJ_per_mol": 127.3, "log10_of_the_rate_per_second_with_1_mol_per_L_of_etchant": {"ωB97M-V": -6.0, "PBE0-D3(BJ)": -3.5, "r²SCAN-D4": 2.3, "LC-ωPBE-D3(BJ)": -9.5, "ωB97M-V in C-PCM": -4.4}}], "another_path": {"mechanism": "oxidation in several steps", "points": ["the reactants' complex", {"point": "saddle 3", "what": "Between the two ends of its descents, Ge2–O7 forms, H17 moves from O7 to O10 and H22 moves from O10 to O1.", "unstable_mode_per_cm": "483i", "that_mode_mostly_changes": ["O1–H22", "O10–H22"], "free_energy_at_25_C_kJ_per_mol": {"ωB97M-V": 69.1, "PBE0-D3(BJ)": 66.3, "r²SCAN-D4": 51.0, "LC-ωPBE-D3(BJ)": 69.6, "ωB97M-V in C-PCM": 63.9}, "energy_without_thermal_terms_by_ωB97M-V_kJ_per_mol": 20.5, "centre": "Ge2", "centre's_charge": 1.36, "centre's_neighbours": [{"atoms": "Ge2–Ge5", "group": "GeH₃, which leaves", "length_ang": 2.439, "bond_order": 0.89, "charge": 0.25}, {"atoms": "Ge2–O1", "group": "OH", "length_ang": 1.866, "bond_order": 0.61, "charge": -0.78, "hydrogen_bonds_accepted": 1, "angle_from_the_leaving_atom": 120}, {"atoms": "Ge2–O3", "group": "OH", "length_ang": 1.818, "bond_order": 0.73, "charge": -0.86, "hydrogen_bonds_accepted": 1, "angle_from_the_leaving_atom": 129}, {"atoms": "Ge2–F4", "group": "F", "length_ang": 1.891, "bond_order": 0.46, "charge": -0.66, "hydrogen_bonds_accepted": 0, "angle_from_the_leaving_atom": 95}, {"atoms": "Ge2–O7", "group": "O(O)", "length_ang": 1.996, "bond_order": 0.47, "charge": -0.55, "hydrogen_bonds_accepted": 1, "angle_from_the_leaving_atom": 91}], "other_changing_bonds": [{"atoms": "O1–H22", "length_ang": 1.284, "bond_order": 0.35}, {"atoms": "O7–H17", "length_ang": 1.751, "bond_order": 0.1}, {"atoms": "O10–H22", "length_ang": 1.15, "bond_order": 0.48}]}, {"point": "intermediate 2", "what": "an adduct", "molecules": "Ge₂H₇O₄F + 3 H₂O", "free_energy_at_25_C_kJ_per_mol": {"ωB97M-V": 39.4, "PBE0-D3(BJ)": 40.3, "r²SCAN-D4": 28.3, "LC-ωPBE-D3(BJ)": 43.3, "ωB97M-V in C-PCM": 32.5}, "energy_without_thermal_terms_by_ωB97M-V_kJ_per_mol": -16.6, "centre": "Ge2", "centre's_charge": 1.34, "centre's_neighbours": [{"atoms": "Ge2–Ge5", "group": "GeH₃, which leaves", "length_ang": 2.436, "bond_order": 0.91, "charge": 0.29}, {"atoms": "Ge2–O1", "group": "OH", "length_ang": 1.802, "bond_order": 0.76, "charge": -0.87, "hydrogen_bonds_accepted": 0, "angle_from_the_leaving_atom": 127}, {"atoms": "Ge2–O3", "group": "OH₂", "length_ang": 2.04, "bond_order": 0.4, "charge": -0.71, "hydrogen_bonds_accepted": 0, "angle_from_the_leaving_atom": 96}, {"atoms": "Ge2–F4", "group": "F", "length_ang": 1.912, "bond_order": 0.45, "charge": -0.63, "hydrogen_bonds_accepted": 1, "angle_from_the_leaving_atom": 96}, {"atoms": "Ge2–O7", "group": "O(O)", "length_ang": 1.88, "bond_order": 0.62, "charge": -0.49, "hydrogen_bonds_accepted": 1, "angle_from_the_leaving_atom": 120}]}, {"point": "saddle 4", "what": "Between the two ends of its descents, Ge5–O6 forms, Ge2–Ge5 breaks, O6–O7 breaks, H19 moves from O3 to O8 and H23 moves from O8 to O7.", "unstable_mode_per_cm": "495i", "that_mode_mostly_changes": ["O6–O7", "Ge5–O6"], "free_energy_at_25_C_kJ_per_mol": {"ωB97M-V": 117.3, "PBE0-D3(BJ)": 103.1, "r²SCAN-D4": 64.3, "LC-ωPBE-D3(BJ)": 141.1, "ωB97M-V in C-PCM": 112.6}, "energy_without_thermal_terms_by_ωB97M-V_kJ_per_mol": 55.4, "centre": "Ge2", "centre's_charge": 1.46, "centre's_neighbours": [{"atoms": "Ge2–Ge5", "group": "GeH₃(O), which leaves", "length_ang": 2.559, "bond_order": 0.66, "charge": 0.31}, {"atoms": "Ge2–O1", "group": "OH", "length_ang": 1.796, "bond_order": 0.76, "charge": -0.89, "hydrogen_bonds_accepted": 0, "angle_from_the_leaving_atom": 130}, {"atoms": "Ge2–O3", "group": "OH", "length_ang": 1.82, "bond_order": 0.69, "charge": -0.84, "hydrogen_bonds_accepted": 1, "angle_from_the_leaving_atom": 118}, {"atoms": "Ge2–F4", "group": "F", "length_ang": 1.848, "bond_order": 0.5, "charge": -0.64, "hydrogen_bonds_accepted": 0, "angle_from_the_leaving_atom": 94}, {"atoms": "Ge2–O6", "group": "O(Ge)(O)", "length_ang": 1.925, "bond_order": 0.55, "charge": -0.51, "hydrogen_bonds_accepted": 1, "angle_from_the_leaving_atom": 67}], "other_changing_bonds": [{"atoms": "Ge5–O6", "length_ang": 2.534, "bond_order": 0.21}, {"atoms": "O6–O7", "length_ang": 1.686, "bond_order": 0.69}, {"atoms": "O7–H23", "length_ang": 1.033, "bond_order": 0.64}, {"atoms": "O8–H23", "length_ang": 1.526, "bond_order": 0.19}]}, "the products' complex"], "barrier_at_25_C_kJ_per_mol": {"ωB97M-V": 117.3, "PBE0-D3(BJ)": 103.1, "r²SCAN-D4": 64.3, "LC-ωPBE-D3(BJ)": 141.1, "ωB97M-V in C-PCM": 112.6}}, "net_reaction": {"about": "That bond's reaction with the neutral reagent, between separate molecules in the continuum with no explicit water, each at 1 mol/L but for water, which is pure. The path's own products may differ from these, as by taking up water. Against eight measured equilibria, ωB97M-V's net reactions are 28 kJ/mol (109%) too favourable for the four in which HF replaces a borate's OH, and 6 (47%) off on average for the rest.", "smiles": "OO + [OH][Ge]([OH])([F])[GeH3] >> O + [OH][Ge]([OH])([F])[O][GeH3]", "free_energy_at_25_C_kJ_per_mol": {"ωB97M-V": -352.3, "PBE0-D3(BJ)": -338.2, "r²SCAN-D4": -348.1, "LC-ωPBE-D3(BJ)": -353.9, "CCSD(T)": -362.3, "ωB97M-V in C-PCM": -355.9}, "energy_without_thermal_terms_by_ωB97M-V_kJ_per_mol": -367.3}, "other_saddles_or_held_points": {"about": "These are the structures' own B3LYP-D4 energies, with no thermal terms, above the reactants' complex. None is on the paths above.", "list": [{"between": ["intermediate 2", "an adduct"], "is_a_saddle": true, "energy_kJ_per_mol": 50.6, "changing_bonds_ang": ["O–H 1.55", "O–H 1.55", "O–H 1.03", "O–H 1.20", "O–H 1.22", "O–H 1.03"]}, {"between": ["the products' complex", "an intermediate with the bond broken and nothing in its place"], "is_a_saddle": true, "energy_kJ_per_mol": 78.7, "changing_bonds_ang": ["Ge–O 2.19", "O–O 1.70"]}, {"between": ["the reactants' complex", "an intermediate with the bond broken and nothing in its place"], "is_a_saddle": true, "energy_kJ_per_mol": 115.0, "changing_bonds_ang": ["O–H 1.55", "Ge–Ge 2.71", "Ge–O 2.06", "O–H 1.55", "O–H 1.03", "O–H 1.03"]}]}, "starts_in_the_search": 7552, "series": ["Ge–GeH₃, with OH or F on the centre, in which what changes is the number of F groups on the centre", "Ge(OH)₂F–GeH₃ with each etchant"], "structures_ang": {"the separate cluster": ["O 2.155 -0.549 -0.336", "Ge 0.568 0.272 -0.452", "O 1.123 1.946 -0.140", "F 0.246 0.279 -2.225", "Ge -1.378 -0.630 0.718", "H 2.073 -1.516 -0.297", "H 0.387 2.571 -0.043", "H -1.599 -2.041 0.162", "H -1.027 -0.641 2.210", "H -2.547 0.309 0.402"], "the reactants' complex": ["O -0.052 0.821 1.527", "Ge -0.965 -0.729 1.417", "O -1.611 -0.784 -0.261", "F -2.374 -0.262 2.418", "Ge 0.075 -2.806 2.160", "O -1.711 1.885 -1.041", "O -1.568 2.654 0.171", "O 0.693 -1.560 -1.658", "O 0.675 2.308 -2.144", "O 1.874 0.555 -0.407", "H 0.740 0.779 0.931", "H -1.726 0.138 -0.604", "H 1.418 -2.886 1.428", "H 0.247 -2.692 3.678", "H -0.872 -3.943 1.764", "H -0.846 2.068 -1.517", "H -1.014 2.057 0.742", "H -0.204 -1.356 -1.306", "H 0.629 -1.421 -2.615", "H 0.969 3.224 -2.024", "H 1.232 1.772 -1.529", "H 1.565 -0.265 -0.872", "H 2.826 0.444 -0.259"], "saddle 1": ["O -0.872 1.022 -1.629", "Ge -0.498 -0.686 -1.103", "O -0.975 -1.018 0.629", "F -2.192 -1.235 -1.674", "Ge 0.815 -2.262 -2.423", "O 1.220 0.182 -0.265", "O 2.059 -0.813 0.353", "O -1.480 2.723 0.445", "O 0.779 1.823 1.466", "O -0.201 -0.047 3.035", "H -0.058 1.491 -1.878", "H -1.821 -1.494 0.647", "H 0.046 -2.539 -3.726", "H 2.190 -1.651 -2.729", "H 0.968 -3.562 -1.618", "H 1.021 1.067 0.618", "H 1.522 -1.128 1.105", "H -1.391 2.141 -0.350", "H -1.505 3.628 0.100", "H -0.056 2.287 1.144", "H 0.469 1.214 2.204", "H -0.492 -0.505 2.205", "H 0.452 -0.636 3.442"], "intermediate 1": ["O -1.099 0.730 -1.113", "Ge -0.440 -0.941 -0.761", "O -0.654 -1.458 0.982", "F -2.161 -1.672 -1.159", "Ge 0.671 -2.282 -2.470", "O 1.241 -0.084 -0.074", "O 1.902 0.560 -1.184", "O -0.659 3.038 0.199", "O 0.981 1.687 1.655", "O -0.528 0.199 3.118", "H -1.994 0.645 -1.479", "H -1.460 -1.996 1.044", "H 0.374 -1.668 -3.849", "H 2.189 -2.320 -2.224", "H 0.091 -3.705 -2.405", "H 1.147 0.935 0.919", "H 2.695 0.008 -1.299", "H -0.897 2.221 -0.318", "H -1.474 3.308 0.650", "H 0.344 2.330 1.182", "H 0.420 1.194 2.350", "H -0.603 -0.471 2.387", "H -0.086 -0.258 3.850"], "saddle 2": ["O -0.084 -0.334 2.201", "Ge 0.936 0.424 0.909", "O 1.204 -0.779 -0.438", "F 2.556 0.041 1.715", "Ge 1.308 2.952 0.779", "O -0.466 1.362 0.040", "O -1.836 0.741 -0.731", "O -0.378 -0.288 -2.618", "O -0.590 -2.949 -0.498", "O -2.284 -1.234 0.832", "H 0.433 -0.928 2.768", "H 2.088 -1.179 -0.391", "H 1.561 3.398 -0.666", "H 0.213 3.780 1.461", "H 2.616 3.057 1.595", "H -0.800 -3.099 -1.432", "H -1.603 -0.984 1.502", "H 0.353 -0.475 -1.982", "H -0.032 0.390 -3.219", "H 0.078 -2.225 -0.504", "H -2.077 -0.060 -0.115", "H -1.834 -1.960 0.333", "H -1.361 0.347 -1.542"], "the products' complex": ["O -0.036 2.246 0.219", "Ge 0.943 1.285 -0.880", "O 0.117 0.610 -2.276", "F 2.043 2.462 -1.591", "Ge 3.358 0.247 1.049", "O 1.899 0.054 -0.061", "O -1.576 0.566 1.621", "O -3.527 0.134 -0.316", "O -1.505 -1.389 -1.425", "O -0.052 -1.686 0.861", "H -0.622 1.656 0.784", "H -0.489 -0.141 -2.029", "H 4.580 0.354 0.128", "H 3.126 1.514 1.882", "H 3.331 -1.043 1.874", "H -1.010 -1.676 -0.618", "H 0.231 -2.491 1.319", "H -3.653 0.923 -0.865", "H -2.896 -0.430 -0.821", "H -1.615 -2.179 -1.976", "H -1.074 -0.270 1.512", "H 0.768 -1.207 0.602", "H -2.342 0.462 1.007"], "saddle 3": ["O -0.214 0.906 1.065", "Ge -1.435 -0.037 0.015", "O -3.008 -0.290 0.890", "F -2.075 1.605 -0.671", "Ge -0.734 -0.924 -2.147", "O -1.314 -1.825 2.297", "O -0.840 -1.714 0.920", "O 0.541 3.348 0.189", "O 2.993 -0.670 -0.750", "O 1.538 -0.709 1.444", "H 0.031 1.802 0.708", "H -3.560 0.506 0.840", "H -0.188 0.244 -2.984", "H -1.954 -1.550 -2.844", "H 0.359 -1.985 -1.941", "H -2.202 -1.412 2.228", "H 0.847 -1.414 1.278", "H 1.441 3.555 0.488", "H 0.589 3.391 -0.779", "H 3.791 -1.223 -0.727", "H 2.443 -1.057 -1.453", "H 0.812 0.172 1.302", "H 2.139 -0.721 0.634"], "intermediate 2": ["O -0.302 0.098 2.356", "Ge 0.186 0.901 0.818", "O 0.858 -0.951 0.289", "F -0.798 2.472 1.283", "Ge 2.282 2.059 0.369", "O -1.808 1.765 -0.978", "O -1.051 0.599 -0.565", "O 1.815 -0.923 -2.192", "O -2.929 -1.304 0.059", "O -0.835 -2.925 0.669", "H -0.777 0.733 2.916", "H 1.204 -0.981 -0.650", "H 3.379 1.023 0.092", "H 2.613 2.907 1.606", "H 2.040 2.953 -0.856", "H -1.786 2.329 -0.171", "H 0.224 -1.728 0.415", "H 1.200 -0.440 -2.768", "H 2.624 -0.386 -2.194", "H -2.303 -0.585 -0.198", "H -3.426 -1.509 -0.747", "H -0.728 -3.637 0.020", "H -1.681 -2.469 0.426"], "saddle 4": ["O 0.350 -1.318 1.521", "Ge 1.286 0.011 0.756", "O 2.390 -0.647 -0.533", "F 2.575 -0.051 2.078", "Ge 0.989 2.546 0.930", "O -0.032 0.696 -0.468", "O -0.906 -0.153 -1.633", "O 1.057 -1.369 -2.725", "O -2.148 -1.556 0.175", "O -2.614 1.003 0.890", "H -0.505 -1.473 1.068", "H 3.150 -1.114 -0.151", "H -0.438 3.029 1.211", "H 1.876 2.829 2.162", "H 1.589 3.223 -0.310", "H -2.583 -0.761 0.569", "H -1.716 1.099 0.512", "H 0.926 -2.329 -2.780", "H 1.675 -1.224 -1.959", "H -2.838 -2.215 0.009", "H -1.409 -0.800 -1.036", "H -2.518 1.257 1.821", "H -0.157 -0.682 -2.107"]}, "run_times": ["search by a learned potential (OrbMol-v2) plus a model of solvation, 3 runs (11 to 23 atoms): 97 to 1,541 s each on 16 vCPUs (AMD EPYC).", "convergence of saddles, with the descents to their ends, by B3LYP-D4 in C-PCM water, in PySCF, 7 runs (23 atoms): 331 to 1,459 s each on 8 vCPUs (AMD EPYC).", "relaxation of the lowest candidates by B3LYP-D4 in C-PCM water, in PySCF, 4 runs (23 atoms): 312 to 399 s each on 8 vCPUs (AMD EPYC).", "vibrations by B3LYP-D4 in C-PCM water, in PySCF, 8 runs (23 atoms): 608 to 1,200 s each on 16 vCPUs (AMD EPYC, Intel Xeon).", "def2-TZVPD single points in PySCF, in four functionals in SMD water, and in ωB97M-V also in C-PCM and a vacuum, 14 runs (3 to 23 atoms): 18 to 1,172 s each on 4 vCPUs (AMD EPYC, Intel Xeon).", "search by a learned potential (OrbMol-v2) plus a model of solvation, 3 runs (3 to 10 atoms): 10 to 206 s each on 4 vCPUs (AMD EPYC).", "relaxation of the lowest candidates by B3LYP-D4 in C-PCM water, in PySCF, 5 runs (3 to 13 atoms): 17 to 394 s each on 4 vCPUs (AMD EPYC).", "vibrations by B3LYP-D4 in C-PCM water, in PySCF, 5 runs (3 to 13 atoms): 7 to 235 s each on 4 vCPUs (AMD EPYC, Intel Xeon)."]}